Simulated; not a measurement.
{"title": "Ligand exchange on a hydrogen-ended face, on Si(100)-(2×1), with one H on each dimer atom: SiMeCl₃ binds at Si–H and loses Cl as HCl", "sort": "ligand exchange on a hydrogen-ended face", "process": "Steps of this sort occur in a precursor's half-cycle of atomic layer deposition. These molecules and this surface are one of many combinations that were calculated for comparison, and need not be a working process.", "equation": "Si–H* + SiMeCl₃ → Si–SiMeCl₂* + HCl", "notation": "A star marks what is bound to the surface. Me is methyl.", "surface": "Si(100)-(2×1), with one H on each dimer atom", "molecules": ["SiMeCl₃, trichloro(methyl)silane", "HCl, hydrogen chloride"], "series": [{"series": "on several surfaces: SiMeCl₃ binds at X–H and loses Cl as HCl", "what_changes": "the surface", "here": "Si(100)-(2×1), with one H on each dimer atom"}, {"series": "on Si(100)-(2×1), with one H on each dimer atom: SiMeL₃ binds at Si–H and loses L as HL", "what_changes": "the ligand L", "here": "Cl"}, {"series": "on Si(100)-(2×1), with one H on each dimer atom: a precursor of Si binds at Si–H and loses Cl as HCl", "what_changes": "the rest of the precursor", "here": "SiMeCl₃"}], "method": {"slab": "The slab was cut from the bulk crystal, with 7 atomic layers and an H-capped back. The lowest 2 layers and their H are held. The cell has r²SCAN+rVV10's own lattice constants. This is the flat monohydride, whereas a wafer that was last cleaned in HF is rougher and richer in H. For this record DFT relaxed all but the 32 held atoms of the slab's 80 (Si₅₆H₂₄), in a periodic cell of 10.87 by 10.87 Å at 90° (1.18 nm²) that is 27.5 Å high. Any DFT that went into making the slab beforehand, as for its lattice constants, was done in our DFT code, another plane-wave PAW code.", "dft": "Plane-wave PAW DFT in VASP 6.6.1, with a cutoff of 500 eV, a 2×2 mesh of k-points shifted from Γ by 0.5 and 0.5 of a step, Gaussian smearing of 0.01 eV and a dipole correction. Each gas is one molecule in a box, at the same cutoff. The PAW datasets are VASP's C_GW_new, Cl_h, H_GW and Si, whose projectors are applied in real space on slabs. Structures were converged on r²SCAN+rVV10's own forces, to 0.03 eV/Å unless a doubt says otherwise, by our optimiser, in which a learned potential only chooses the next point. Each energy is then a single point from a fresh start, with its total moment held at a whole number. Where a closed shell on a slab had orbitals that polarise easily, or a narrow gap, a start with opposed moments was tried too, and a triplet if that won, if the gap was narrow or, in r²SCAN+rVV10, if one atom had filled and empty levels close together. A molecule with a small gap was tried at other total moments. Other methods began from r²SCAN+rVV10's moments, and on a slab kept an open shell's total. The lowest state is given, and that search can miss a lower one. The values in HSE06-D3(BJ), rev-vdW-DF2 and RPBE are such single points on r²SCAN+rVV10's structures, and not those methods' own minima or saddles. RPBE has no dispersion term, so can put a state that dispersion binds, as it does a large adsorbed molecule, far too high. Short launches in RPBE start each run, seed its spins, and print the charges of r²SCAN+rVV10's orbitals, which they then hold still. Their energies and forces, of which VASP can warn, aren't used.", "search": "Paths were searched with the potential PET-MAD (PET-MAD-S 1.6, learned from r²SCAN without spin), with D3(BJ) added. From 2 choices of reacting atoms it relaxed 224 poses with the bonds half made, tried to climb from 32 of them to saddles, and drove the bonds from 20 other starts, and found 37 paths, repeats included. A second learned potential made 151 further searches for saddles and relaxed 200 poses of the adsorbed gas. The path that is given began as the second potential's proposal. 4 of the lowest paths were then tried in DFT. The record gives one that runs downhill from the gas if there is one, and otherwise the lowest, preferring those without side reactions. Each saddle has a negative curvature in DFT, and was followed down on both sides. A lower path, or another reaction altogether, may exist. Any barrier between the gas and the path's start wasn't searched for in DFT.", "clusters": "A value “on a cluster” is the slab's in HSE06-D3(BJ), plus the named method's less HSE06-D3(BJ)'s on CH13Cl3Si5, which is cut from each structure around the reacting atoms, with H on its 8 cut bonds. A gas is its own cluster. Those runs are PySCF's, all-electron and scalar-relativistic (X2C), with density fitting and no counterpoise correction. The functionals are in x2c-TZVPPall with added diffuse functions, and the VV10 and rVV10 terms are evaluated on densities that were converged without them. CCSD(T) is on restricted Hartree–Fock orbitals in x2c-TZVPPall, with a frozen core, and without the empty natural orbitals that MP2 and HSE06 hardly fill. MP2 adds those orbitals and the step to x2c-QZVPPall with diffuse functions, without extrapolating. Whatever the cluster leaves out, such as most of a molecule's binding by dispersion, stays the hybrid's. As a test of the cut, the change from r²SCAN+rVV10 to HSE06-D3(BJ) in the barrier differs by 0.05 eV between cluster and slab, or 3% of that value. In six other cases, ωB97M-V's values on a cluster lay a mean 0.07 eV (6%) from its values on the whole slab in our DFT code, mostly binding more, and 0.19 eV (25%) for one adsorption.", "zero_point_terms": "They are harmonic, from the vibrations of 14 atoms at and around the reacting bonds, with all the others held. Each is for r²SCAN+rVV10's own states, and needn't suit a method whose value is between others. DFT's are from central differences of 0.03 Å, which soften the turning of an X–H, so that a free H₂'s or HF's reads up to about 200i cm⁻¹. "}, "known_errors": ["This sort of step hasn't been checked against measurements. Where 17 of our saddles' energies from the gas were set against experiments, mostly for small molecules on silicon and metals, r²SCAN+rVV10 was off by 0.38 eV on average (70% of their mean size), and too low in 16. On the same structures the error was 0.30 eV (55%) in rev-vdW-DF2, 0.28 eV (51%) in RPBE. These checks, and any counts of repeated searches, are from calculations in our DFT code, another code. On our DFT code's structures for 81 cases, VASP's barriers and energies differed from that code's by a mean 0.016 eV in r²SCAN+rVV10 (1.4% of their mean size), by 0.009 eV or less in HSE06-D3(BJ) and RPBE (under 1%), and by 0.031 eV in rev-vdW-DF2 (3%). In the 38 quickest of 64 cases that were repeated whole, r²SCAN+rVV10's values differed by a median 0.013 eV (1%). But three of those searches ended with another path or site, and had values up to fourfold, or 1.5 eV, apart.", "In 97 random steps of this kind, searched with one potential, a second search with twice the tries found a path more than 0.1 eV lower, or one with no barrier, in 16, where barriers averaged 0.9 eV. Three slower ones hadn't ended, and neither search can find a mechanism that wasn't among its routes.", "In our DFT code, a finer k-mesh moved barriers and reaction energies by under 0.01 eV on average (under 1%), and by 0.17 eV at most.", "Energies are electronic ones, extrapolated to no smearing, with no zero-point, thermal or entropy terms and no spin–orbit coupling. They hold for this slab and coverage, and the slab's size wasn't varied for this case."], "reacting_bonds": {"site_and_mechanism": "at a SiH bonded to three Si, with that group's own hydrogen", "bonds_to_form": ["H79–Cl86", "Si81–Si55"], "bonds_to_break": ["Si55–H79", "Si81–Cl86"]}, "outcome": "One saddle was found on the path.", "values": [{"quantity": "barrier", "definition": "The energy of the saddle less that of the path's start.", "eV": {"r²SCAN+rVV10": 1.94, "CCSD(T) on a cluster": 2.21, "HSE06-D3(BJ)": 1.91, "rev-vdW-DF2": 1.74, "RPBE": 2.34, "ωB97M-V on a cluster": 2.17}, "agreement": "The slab's 3 methods with dispersion span 0.20 eV, or 10% of r²SCAN+rVV10's value.", "zero_point_term_to_add_eV": {"r²SCAN+rVV10": -0.07}}, {"quantity": "saddle's energy from the gas", "definition": "The energy of the saddle less that of the reactants apart. It's negative where the saddle lies below the gas's level.", "eV": {"r²SCAN+rVV10": 1.61, "CCSD(T) on a cluster": 1.79, "HSE06-D3(BJ)": 1.45, "rev-vdW-DF2": 1.39, "RPBE": 2.68, "ωB97M-V on a cluster": 1.73}, "agreement": "The slab's 3 methods with dispersion agree on the sign, and span 0.22 eV, or 14% of r²SCAN+rVV10's value. RPBE, without dispersion, has the same sign as r²SCAN+rVV10.", "zero_point_term_to_add_eV": {"r²SCAN+rVV10": -0.06}}, {"quantity": "reverse barrier", "definition": "The energy of the saddle less that of the path's end.", "eV": {"r²SCAN+rVV10": 1.0, "CCSD(T) on a cluster": 1.28, "HSE06-D3(BJ)": 1.13, "rev-vdW-DF2": 0.9, "RPBE": 1.11, "ωB97M-V on a cluster": 1.2}, "agreement": "The slab's 3 methods with dispersion span 0.23 eV, or 23% of r²SCAN+rVV10's value.", "zero_point_term_to_add_eV": {"r²SCAN+rVV10": -0.03}}, {"quantity": "largest rise", "definition": "Each method's own largest rise from one state to a later one, between the reactants and the products, among the states that it calculated. In r²SCAN+rVV10 it's from the path's start to the saddle.", "eV": {"r²SCAN+rVV10": 1.94, "CCSD(T) on a cluster": 2.21, "HSE06-D3(BJ)": 1.91, "rev-vdW-DF2": 1.74, "RPBE": 2.68, "ωB97M-V on a cluster": 2.17}, "agreement": "The slab's 3 methods with dispersion span 0.20 eV, or 10% of r²SCAN+rVV10's value.", "zero_point_term_to_add_eV": {"r²SCAN+rVV10": -0.07}}, {"quantity": "adsorption energy", "definition": "The energy of the path's start less that of the reactants apart. It's negative where the gas binds, before it reacts. Only places near the reacting sites were searched.", "eV": {"r²SCAN+rVV10": -0.32, "CCSD(T) on a cluster": -0.42, "HSE06-D3(BJ)": -0.46, "rev-vdW-DF2": -0.35, "RPBE": 0.34, "ωB97M-V on a cluster": -0.44}, "agreement": "The slab's 3 methods with dispersion agree on the sign, and span 0.14 eV, or 44% of r²SCAN+rVV10's value. RPBE, without dispersion, has the opposite sign to r²SCAN+rVV10.", "zero_point_term_to_add_eV": {"r²SCAN+rVV10": 0.01}}, {"quantity": "reaction energy", "definition": "The energy of the products apart less that of the reactants apart. It's negative where the step releases energy. The surface after was relaxed from this path's end, and may not be in its lowest form.", "eV": {"r²SCAN+rVV10": 0.57, "CCSD(T) on a cluster": 0.43, "HSE06-D3(BJ)": 0.29, "rev-vdW-DF2": 0.43, "RPBE": 0.99, "ωB97M-V on a cluster": 0.48}, "agreement": "The slab's 3 methods with dispersion agree on the sign, and span 0.28 eV, or 49% of r²SCAN+rVV10's value. RPBE, without dispersion, has the same sign as r²SCAN+rVV10.", "zero_point_term_to_add_eV": {"r²SCAN+rVV10": -0.05}}, {"quantity": "reaction energy before anything leaves", "definition": "The energy of the path's end less that of the reactants apart.", "eV": {"r²SCAN+rVV10": 0.61, "CCSD(T) on a cluster": 0.51, "HSE06-D3(BJ)": 0.32, "rev-vdW-DF2": 0.5, "RPBE": 1.57, "ωB97M-V on a cluster": 0.54}, "agreement": "The slab's 3 methods with dispersion agree on the sign, and span 0.29 eV, or 48% of r²SCAN+rVV10's value. RPBE, without dispersion, has the same sign as r²SCAN+rVV10.", "zero_point_term_to_add_eV": {"r²SCAN+rVV10": -0.03}}, {"quantity": "desorption energy of what leaves", "definition": "The energy of the products apart less that of the path's end. It includes the surface's relaxation afterwards, and no barrier to it was searched for.", "eV": {"r²SCAN+rVV10": -0.05, "CCSD(T) on a cluster": -0.08, "HSE06-D3(BJ)": -0.03, "rev-vdW-DF2": -0.06, "RPBE": -0.59, "ωB97M-V on a cluster": -0.06}, "agreement": "The slab's 3 methods with dispersion agree on the sign, and span 0.03 eV. RPBE, without dispersion, has the same sign as r²SCAN+rVV10.", "zero_point_term_to_add_eV": {"r²SCAN+rVV10": -0.02}}], "rate_constants": {"about": "log₁₀ of rates in s⁻¹ over one saddle at one site, by harmonic transition-state theory. Each takes its method's energies, and r²SCAN+rVV10's quantum vibrations of the atoms that the zero-point terms cover, with those under 50 cm⁻¹ raised to that. The spread is that of the methods with dispersion. It isn't the whole error, since tunnelling, other paths, anharmonic motion and the other atoms' entropy are left out. None is given where a barrier is too low for the theory, or from a molecule that the method binds by under 3kT. They haven't been checked against measurements, and aren't rates of growth or etching.", "tables": [{"of": "From the gas over the saddle. It's for a free site and an ideal gas at 1 Torr, and holds while adsorbed molecules mostly desorb again. None is given where they would mostly fill the site.", "rates": [{"celsius": 100, "log10_per_second": {"r²SCAN+rVV10": -20.3, "CCSD(T) on a cluster": -22.7, "HSE06-D3(BJ)": -18.2, "rev-vdW-DF2": -17.4, "RPBE": -34.8, "ωB97M-V on a cluster": -22.0}, "spread_in_decades": 5.3}, {"celsius": 200, "log10_per_second": {"r²SCAN+rVV10": -15.7, "CCSD(T) on a cluster": -17.6, "HSE06-D3(BJ)": -14.0, "rev-vdW-DF2": -13.3, "RPBE": -27.1, "ωB97M-V on a cluster": -17.0}, "spread_in_decades": 4.3}, {"celsius": 300, "log10_per_second": {"r²SCAN+rVV10": -12.6, "CCSD(T) on a cluster": -14.2, "HSE06-D3(BJ)": -11.2, "rev-vdW-DF2": -10.7, "RPBE": -22.0, "ωB97M-V on a cluster": -13.7}, "spread_in_decades": 3.5}, {"celsius": 400, "log10_per_second": {"r²SCAN+rVV10": -10.4, "CCSD(T) on a cluster": -11.8, "HSE06-D3(BJ)": -9.2, "rev-vdW-DF2": -8.8, "RPBE": -18.4, "ωB97M-V on a cluster": -11.3}, "spread_in_decades": 3.0}]}, {"of": "From the path's start over the saddle. The molecule can desorb instead, so this doesn't rank gases by how readily they react.", "rates": [{"celsius": 100, "log10_per_second": {"r²SCAN+rVV10": -12.7, "CCSD(T) on a cluster": -16.4, "HSE06-D3(BJ)": -12.4, "rev-vdW-DF2": -10.0, "RPBE": null, "ωB97M-V on a cluster": -15.8}, "spread_in_decades": 6.4}, {"celsius": 200, "log10_per_second": {"r²SCAN+rVV10": -7.3, "CCSD(T) on a cluster": -10.2, "HSE06-D3(BJ)": -7.0, "rev-vdW-DF2": -5.2, "RPBE": null, "ωB97M-V on a cluster": -9.8}, "spread_in_decades": 5.0}, {"celsius": 300, "log10_per_second": {"r²SCAN+rVV10": -3.8, "CCSD(T) on a cluster": -6.2, "HSE06-D3(BJ)": -3.6, "rev-vdW-DF2": -2.1, "RPBE": null, "ωB97M-V on a cluster": -5.8}, "spread_in_decades": 4.1}, {"celsius": 400, "log10_per_second": {"r²SCAN+rVV10": -1.3, "CCSD(T) on a cluster": -3.4, "HSE06-D3(BJ)": -1.1, "rev-vdW-DF2": 0.2, "RPBE": null, "ωB97M-V on a cluster": -3.1}, "spread_in_decades": 3.6}]}]}, "notes": ["A separate search over sites and conformers found no product of this equation alone that lies more than 0.05 eV below this path's.", "HSE06-D3(BJ)'s exact exchange is on VASP's coarser grid (PRECFOCK = Fast). "], "states": {"about": "All of these are r²SCAN+rVV10's, unless a key names another method. An atom's number is its place in the cell, and a bonded neighbour is any atom within about 1.3 times the sum of the covalent radii, which at a saddle can be a mere contact. Energies count from the surface before the step, with any arriving gas far away. An imaginary wavenumber is from DFT's curvature along a direction that the optimiser's model gave, so its size is roughly a lower limit. Stiff vibrations are the harmonic ones above 1300 cm⁻¹, of the atoms around the reacting bonds alone. A slab's gap and edges are those of the whole thin slab at its k-points, surface states and underside included, so they aren't the material's own. Those points omit Γ, so they can overstate even the slab's gap, and serve only to compare states. Where a molecule has no bound empty level, its LUMO is a state of its box. The dipole is the whole cell's, and is positive where its positive end is on top. Bader's charges are left out where their basins were doubtful, and on a slab with covalent bonds between like atoms, where their signs can mislead. Hirshfeld's are on another scale, and are usually several times smaller. ", "in_order": [{"state": "the surface before the step", "is": "a minimum", "lengths_Å": {"Si55–H79": 1.49}, "stiff_vibrations_per_cm": [2153, 2159], "bonded_neighbours_Å": {"Si55": "H79 1.49, Si47 2.35, Si42 2.36, Si54 2.41", "H79": "Si55 1.49"}, "hirshfeld_charges_e": {"Si55": 0.07, "H79": -0.07}, "gap_eV": {"r²SCAN+rVV10": 1.69, "HSE06-D3(BJ)": 2.12}, "band_edges_from_the_vacuum_eV": {"r²SCAN+rVV10": {"highest_filled": -5.25, "lowest_empty": -3.56}, "HSE06-D3(BJ)": {"highest_filled": -5.5, "lowest_empty": -3.38}}, "dipole_e_Å": 0.04}, {"state": "the arriving gas", "is": "a molecule of SiCH₃Cl₃", "lengths_Å": {"Si81–Cl86": 2.04}, "stiff_vibrations_per_cm": [1437, 1438, 3035, 3127, 3128], "bonded_neighbours_Å": {"Si81": "C82 1.84, Cl87 2.04, Cl88 2.04, Cl86 2.04", "Cl86": "Si81 2.04"}, "hirshfeld_charges_e": {"Si81": 0.37, "Cl86": -0.11}, "homo_lumo_gap_eV": {"r²SCAN+rVV10": 7.51, "HSE06-D3(BJ)": 8.06}}, {"state": "the path's start", "is": "a minimum", "energy_eV": -0.32, "lengths_Å": {"H79–Cl86": 2.95, "Si81–Si55": 4.53, "Si55–H79": 1.49, "Si81–Cl86": 2.04}, "stiff_vibrations_per_cm": [1432, 1432, 2151, 2205, 3026, 3118, 3121], "bonded_neighbours_Å": {"Si55": "H79 1.49, Si47 2.36, Si42 2.36, Si54 2.40", "H79": "Si55 1.49", "Si81": "C82 1.84, Cl87 2.04, Cl88 2.04, Cl86 2.04", "Cl86": "Si81 2.04"}, "hirshfeld_charges_e": {"Si55": 0.06, "H79": -0.09, "Si81": 0.38, "Cl86": -0.05}, "gap_eV": {"r²SCAN+rVV10": 1.69, "HSE06-D3(BJ)": 2.12}, "dipole_e_Å": 0.26}, {"state": "the saddle", "is": "a saddle", "energy_eV": 1.61, "lengths_Å": {"H79–Cl86": 1.9, "Si81–Si55": 2.73, "Si55–H79": 1.74, "Si81–Cl86": 2.96}, "angles_deg": {"Si55–H79–Cl86": 141, "Si81–Cl86–H79": 32, "H79–Si55–Si81": 36, "Cl86–Si81–Si55": 74}, "imaginary_wavenumber_per_cm": 529, "stiff_vibrations_per_cm": [1418, 1426, 1453, 2182, 3029, 3114, 3151], "bonded_neighbours_Å": {"Si55": "H79 1.74, Si42 2.35, Si47 2.35, Si54 2.41, Si81 2.73", "H79": "Si81 1.67, Si55 1.74", "Si81": "H79 1.67, C82 1.84, Cl88 2.03, Cl87 2.07, Si55 2.73", "Cl86": "none"}, "hirshfeld_charges_e": {"Si55": 0.07, "H79": -0.04, "Si81": 0.36, "Cl86": -0.21}, "gap_eV": {"r²SCAN+rVV10": 1.61, "HSE06-D3(BJ)": 2.04}, "dipole_e_Å": 0.14}, {"state": "the path's end", "is": "a minimum", "energy_eV": 0.61, "lengths_Å": {"H79–Cl86": 1.29, "Si81–Si55": 2.36, "Si55–H79": 2.91, "Si81–Cl86": 3.72}, "stiff_vibrations_per_cm": [1428, 1435, 2162, 2778, 3027, 3109, 3145], "bonded_neighbours_Å": {"Si55": "Si81 2.36, Si47 2.37, Si42 2.38, Si54 2.41", "H79": "Cl86 1.29", "Si81": "C82 1.85, Cl88 2.06, Cl87 2.07, Si55 2.36", "Cl86": "H79 1.29"}, "hirshfeld_charges_e": {"Si55": -0.01, "H79": 0.07, "Si81": 0.28, "Cl86": -0.01}, "gap_eV": {"r²SCAN+rVV10": 1.7, "HSE06-D3(BJ)": 2.12}, "dipole_e_Å": 0.0}, {"state": "the surface after the step", "is": "a minimum", "lengths_Å": {"Si81–Si55": 2.34}, "stiff_vibrations_per_cm": [1428, 1431, 2167, 3020, 3111, 3115], "bonded_neighbours_Å": {"Si55": "Si81 2.34, Si47 2.36, Si42 2.36, Si54 2.41", "Si81": "C82 1.85, Cl88 2.07, Cl87 2.07, Si55 2.34"}, "hirshfeld_charges_e": {"Si55": -0.01, "Si81": 0.29}, "gap_eV": {"r²SCAN+rVV10": 1.69, "HSE06-D3(BJ)": 2.12}, "band_edges_from_the_vacuum_eV": {"r²SCAN+rVV10": {"highest_filled": -5.26, "lowest_empty": -3.57}, "HSE06-D3(BJ)": {"highest_filled": -5.52, "lowest_empty": -3.39}}, "dipole_e_Å": 0.04}, {"state": "the leaving gas", "is": "a molecule of HCl", "lengths_Å": {"H79–Cl86": 1.28}, "stiff_vibrations_per_cm": [2971], "bonded_neighbours_Å": {"H79": "Cl86 1.28", "Cl86": "H79 1.28"}, "hirshfeld_charges_e": {"H79": 0.11, "Cl86": -0.11}, "homo_lumo_gap_eV": {"r²SCAN+rVV10": 7.8, "HSE06-D3(BJ)": 8.31}}]}, "structures": {"about": "Positions in Å of the reacting groups and the atoms that hold them, with the vacuum along +z. The slab is periodic in its plane, so two bonded atoms may be printed a cell apart. The minima and saddles are r²SCAN+rVV10's.", "the path's start": "Si42 6.87 9.44 13.73; Si47 9.59 12.15 13.73; Si54 10.38 8.64 14.92; Si55 8.69 10.34 14.94; H79 8.36 10.66 16.35; Si81 6.81 12.24 18.59; C82 5.75 13.29 19.67; H83 6.38 13.91 20.32; H84 5.11 12.66 20.30; H85 5.12 13.93 19.06; Cl86 5.64 11.04 17.42; Cl87 8.03 11.04 19.70; Cl88 7.99 13.43 17.42", "the saddle": "Si42 6.84 9.42 13.72; Si47 9.60 12.20 13.74; Si54 10.40 8.59 14.93; Si55 8.71 10.30 14.82; H79 7.55 10.66 16.07; Si81 8.44 11.16 17.40; C82 7.63 10.20 18.75; H83 8.27 10.22 19.64; H84 7.50 9.16 18.43; H85 6.65 10.61 18.97; Cl86 5.69 10.96 16.31; Cl87 10.47 10.91 17.66; Cl88 8.13 13.16 17.37", "the path's end": "Si42 6.88 9.42 13.77; Si47 9.59 12.15 13.72; Si54 10.40 8.60 14.90; Si55 8.72 10.33 14.98; H79 6.08 10.53 16.18; Si81 8.76 10.83 17.28; C82 8.06 9.58 18.45; H83 8.25 9.89 19.48; H84 8.56 8.63 18.28; H85 6.98 9.44 18.32; Cl86 5.06 10.74 16.95; Cl87 10.77 10.94 17.78; Cl88 8.00 12.72 17.62"}, "run_times": ["search for the step's paths with the learned potential PET-MAD and D3(BJ) (88 atoms): 2,359 s on 16 vCPUs (AMD EPYC).", "first guesses at the step's saddles with the learned potential PET-MAD and D3(BJ) (88 atoms): 372 s on 16 vCPUs (AMD EPYC).", "searches for saddles and their ends with a learned potential, and not DFT, 3 runs (88 atoms): 18 to 405 s each on one shared H100.", "relaxations with a learned potential, and not DFT, 2 runs (86 to 88 atoms): 26 to 34 s each on one shared H100.", "checks of the proposed structures with the learned potential PET-MAD and D3(BJ), 2 runs (88 atoms): 25 to 68 s each on 8 vCPUs (Intel Xeon).", "search for the lowest product with the learned potential PET-MAD and D3(BJ) (88 atoms): 198 s on 16 vCPUs (AMD EPYC).", "single points of a molecule or a capped cluster in HSE06-D3(BJ), ωB97M-V, r²SCAN+rVV10, in a triple-zeta basis, in PySCF, 7 runs (2 to 22 atoms): 8 to 237 s each on 8 vCPUs (AMD EPYC).", "CCSD(T) of a molecule or a capped cluster in a triple-zeta basis, with MP2 in a quadruple-zeta one, in PySCF, 3 runs (2 to 14 atoms): 7 to 60 s each on 8 vCPUs (AMD EPYC, Intel Xeon).", "CCSD(T) of a molecule or a capped cluster in a triple-zeta basis, with MP2 in a quadruple-zeta one, in PySCF, 4 runs (20 to 22 atoms): 518 to 1,406 s each on 16 vCPUs (AMD EPYC)."]}